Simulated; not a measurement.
{"formula": "C7H13O8N", "space_group": "P1", "property": "refractive index and optical absorption", "method": {"name": "r²SCAN+rVV10 by independent particles, moved to HSE06's gap, without excitons, local fields, phonons or spin–orbit coupling", "program": "dft", "known_error": "In our tests on 54 crystals with direct gaps over 1.2 eV, it missed the refractive index measured below the gap by 3% on average, while Abbe numbers were about a quarter too high, and absorption near the edge was often only half the measured."}, "notes": ["Local fields would lower the index and the absorption most for light polarised perpendicular to its chains.", "The onsets share the error of HSE06's gap. In our tests on 19 crystals other than halides to which it gave over 6 eV, HSE06 missed the measured gap, mostly an edge of absorption, by 0.65 eV on average, and was usually too narrow.", "Coordinates of k are in the reciprocal axes of the conventional cell.", "The remaining notes are on the crystal's structure and ground state.", "The gap in r²SCAN+rVV10 is typically 20 to 30% too narrow, by our tests."], "structure": {"cell": {"a": 4.902, "b": 6.358, "c": 8.197, "alpha": 77.64, "beta": 80.49, "gamma": 80.97}, "sites": [["C", "1a", 0, 0, 0], ["C", "1a", 0.0432, 0.4085, 0.5846], ["C", "1a", 0.5962, 0.5121, 0.134], ["C", "1a", 0.6592, 0.822, 0.6239], ["C", "1a", 0.7455, 0.1586, 0.0455], ["C", "1a", 0.8473, 0.3512, 0.0927], ["C", "1a", 0.929, 0.8098, 0.5068], ["H", "1a", 0.1012, 0.8272, 0.5694], ["H", "1a", 0.1045, 0.2667, 0.5266], ["H", "1a", 0.1667, 0.6074, 0.3605], ["H", "1a", 0.184, 0.2154, 0.1933], ["H", "1a", 0.209, 0.4347, 0.6478], ["H", "1a", 0.264, 0.6781, 0.0421], ["H", "1a", 0.4483, 0.9902, 0.784], ["H", "1a", 0.5853, 0.9091, 0.1912], ["H", "1a", 0.6439, 0.2192, 0.932], ["H", "1a", 0.8302, 0.5783, 0.3876], ["H", "1a", 0.8522, 0.3884, 0.6713], ["H", "1a", 0.9113, 0.9422, 0.3976], ["H", "1a", 0.9712, 0.4318, -0.0208], ["O", "1a", 0.0087, 0.8077, 0.0836], ["O", "1a", 0.1794, 0.0763, 0.8859], ["O", "1a", 0.4473, 0.5727, 0.0116], ["O", "1a", 0.4848, 0.7019, 0.6327], ["O", "1a", 0.5399, 0.5753, 0.2696], ["O", "1a", 0.5521, 0.066, 0.1803], ["O", "1a", 0.6365, 0.9775, 0.7096], ["O", "1a", 1.0005, 0.2889, 0.2297], ["N", "1a", 0.9898, 0.6004, 0.4484]], "relaxed_in": "r²SCAN+rVV10", "starting_structure": "a measured one from the Crystallography Open Database"}, "values": {"refractive_index_at_long_wavelengths": 1.56, "electronic_permittivity": 2.45, "refractive_index_at_589_nm": 1.58, "refractive_index_at_589_nm_by_polarisation": {"at 42° from c": 1.55, "at 24° from b": 1.58, "at 48° from c": 1.6}, "birefringence_at_long_wavelengths": 0.051, "birefringence_at_589_nm": 0.053, "abbe_number": 66, "onset_of_direct_absorption_at_1_per_μm_eV": 6.43, "onset_above_band_gap_eV": 0.02, "onset_of_direct_absorption_at_10_per_μm_eV": 7.26, "direct_absorption_at_589_nm_per_μm": 0, "efficiency_of_an_ideal_solar_cell_0.5_μm_thick_by_direct_absorption_percent": 0.0}, "ground_state": {"method": "r²SCAN+rVV10", "program": "dft", "energy_above_hull_meV_per_atom": 149, "magnetic_order": "none"}, "notes_on_the_results": {"notes": ["Every transition is moved up by 1.31 eV, which makes the least direct gap 6.41 eV, as in HSE06. That is also its band gap.", "The transition across r²SCAN+rVV10's least direct gap, at the zone-boundary point k = (0.5, 0, 0), is weak: its Kane energy 2|p|²/m is 0.14 eV, as a mean over polarisations. The first transition at that point whose mean Kane energy is 1 eV or more lies 1.68 eV higher.", "Some polarisation reaches 1 per μm at 6.41 eV, and at 6.75 eV all of them do, a spread of 0.34 eV. The first polarisation lies at 33° from b and the last at 32° from c, 83° apart.", "Up to 13 eV, the mean ε₂, smoothed by 0.1 eV, has peaks of 0.43 at 6.8 eV, 3.1 at 8.3 eV and 1.6 at 10.5 eV."]}, "run_times": {"this_property": ["HSE06 single point with band energies (29 atoms, 24 k-points, bands at 4 k-points): 16 s on 16 vCPUs (AMD EPYC).", "r²SCAN+rVV10 single point with independent-particle optics (29 atoms, 72 k-points, 36-point k-mesh for the optics, 112 bands, k·p interpolation between the k-points): 25 s on 16 vCPUs (AMD EPYC).", "r²SCAN+rVV10 single point with independent-particle optics (29 atoms, 72 k-points, 1 k-point for the optics, 45 empty bands): 30 s on 16 vCPUs (AMD EPYC).", "Together these used 19 vCPU-minutes."]}}